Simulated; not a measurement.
{"material": "Pd₃P on 3C-SiC(110)", "family": "contacts to silicon carbide", "design": {"semiconductor": "3C-SiC", "face": "(110)", "contact": "Pd3P"}, "name": "Pd₃P on 3C-SiC(110)", "semiconductor": "3C-SiC", "semiconductor_face": "(110)", "contact": "Pd3P", "contact_structure": "relaxed from COD 1539070", "contact_space_group": "Pnma", "spin": "none, so any magnetic order is left out", "terminating_element": null, "segregated_element": null, "method": "Periodic cells of alternating semiconductor and contact, each with two interfaces and its own orientation of the contact, which takes the strain. The learned potential PET-MAD chose each cell's endings and arrangement. Our DFT code then relaxed all but the semiconductor's middle in r²SCAN (PAW, 480 eV). A barrier joins r²SCAN's Fermi level to the bulk's HSE06 band edges through the electrostatic potential in that middle, with spin–orbit coupling in the valence edge. It and the interface energy are means of the cell's two interfaces. The interface energy is against the bulk semiconductor and the strained contact, whose strain energy is the learned potential's, at the chemical potentials given, which are in the middle of any range that is left free, and against the pure element for any added atoms. That with no reservoir has each cell at the potentials that favour it least, of those that the two crystals allow. A relaxation has settled once its forces are under 0.12 eV/Å and the next step promises under 0.03 eV, or once they are under 0.35 eV/Å and two steps have gained under 0.03 eV.", "check_against_measurements": {"summary": "This method failed its comparison with measurements on such contacts. Against 8 published barriers of cleanly laid or reacted contacts on bare 6H-SiC, it was 0.39 eV off (root mean square), and 0.18 eV too high on average. Seven more, on oxygen-covered 3C-SiC, were 0.71 eV too low. Over all 15, the difference between two contacts was 0.51 eV off, which is worse than the 0.41 eV of predicting none, and had the right sign in only 12 of 23 pairs that differ by 0.2 eV or more. Most compounds, and interface energies, are unchecked. The calculated gaps are 0.11 to 0.14 eV under the measured ones in Hara's thesis (Kyoto University). So these values are this method's, and aren't known to be a real contact's.", "properties": {}}, "notes": ["every interface is clean and at 0 K; the search lets the outer 3 to 4 Å of each crystal mix, which for a reactive metal can take up most or all of the contact, as that may be only 11 Å thick", "the search is short and can miss the lowest arrangement, and the barriers have no image lowering or band bending", "the k-mesh is shifted to leave out the zone's centre, so states at a band's very edge aren't sampled; a negative barrier means that the Fermi level lies in the band, and its size is rough", "VASP supplied the band edges' small steps from the k-mesh to the true extrema, and the spin–orbit shift"], "electron_barrier_eV": 0.39, "hole_barrier_eV": 1.83, "hse06_band_gap_eV": 2.22, "interface_energy_J_per_m2": 1.47, "interface_energy_with_no_reservoir_J_per_m2": 1.85, "values_are": "means over the cells", "cells_without_a_result": 0, "barrier_standard_error_eV": 0.19, "barrier_standard_error_is": "from the 0.27 eV by which such a contact's cells usually scatter", "chemical_potentials_against_the_elements_eV": {"Si": -0.36, "C": -0.36, "Pd": -0.35, "P": -1.04}, "cells": [{"contact_face": "(100)", "contact_strains_percent": [2.1, 1.0], "area_angstrom2": 40.2, "formula": "C37P9Pd29Si42", "electron_barrier_eV": 0.43, "hole_barrier_eV": 1.79, "interface_energy_J_per_m2": 1.3, "rough_electron_barriers_at_the_semiconductors_upper_and_lower_faces_from_the_field_in_its_middle_eV": [0.69, 0.18], "k_mesh": [6, 4, 1], "largest_force_eV_per_angstrom": 0.073, "relaxation_settled": true, "thickest_mixed_layer_angstrom": 0.0, "contact_atoms": 38, "contact_atoms_over_3.6_angstrom_from_the_semiconductors": 23, "structure_from_the_learned_potential": {"lattice_angstrom": [[3.079, 4.354, 0.0], [-6.157, 4.354, 0.0], [2.38, 0.84, 35.308]], "species": ["Pd", "Pd", "P", "Pd", "Pd", "P", "Pd", "Pd", "Pd", "Si", "Si", "Si", "Si", "Si", "C", "Si", "C", "C", "C", "C", "C", "Si", "Si", "Si", "Si", "C", "Si", "C", "Si", "C", "Si", "C", "Si", "C", "Si", "C", "Si", "C", "Si", "C", "Si", "C", "Si", "C", "Si", "C", "Si", "C", "Si", "C", "Si", "C", "Si", "C", "Si", "C", "Si", "C", "Si", "C", "Si", "C", "Si", "C", "Si", "C", "Si", "C", "Si", "C", "Si", "C", "C", "Si", "Si", "Si", "C", "C", "Si", "C", "C", "C", "Si", "Si", "C", "Si", "Si", "Si", "Pd", "Pd", "Pd", "P", "Pd", "Pd", "Pd", "P", "Pd", "Pd", "P", "Pd", "Pd", "Pd", "Pd", "P", "Pd", "Pd", "P", "Pd", "Pd", "Pd", "Pd", "P", "Pd", "Pd", "P", "Pd", "Pd"], "cartesian_positions_angstrom": [[-2.162, 4.317, -13.463], [-4.738, 5.262, -13.372], [-0.807, 1.567, -13.107], [0.287, 3.448, -12.297], [-2.983, 7.39, -12.137], [-3.691, 3.235, -12.056], [-1.499, 1.374, -10.778], [-1.382, 5.616, -10.773], [-4.751, 5.819, -10.613], [0.092, 4.022, -10.077], [-3.122, 8.427, -10.078], [-3.095, 4.264, -10.088], [-1.531, 6.508, -8.511], [-1.547, 2.173, -8.492], [-3.09, 3.271, -8.484], [1.538, 2.173, -8.414], [-3.072, 7.594, -8.422], [0.001, 3.249, -8.397], [-1.539, 5.436, -6.955], [-1.539, 1.086, -6.946], [-4.616, 5.425, -6.917], [-3.077, 4.349, -6.934], [-0.0, 4.363, -6.91], [0.001, 0.0, -6.916], [-1.54, 6.53, -5.392], [-3.077, 3.263, -5.399], [-4.618, 6.53, -5.375], [-3.08, 7.617, -5.389], [-1.538, 2.177, -5.388], [0.0, 3.266, -5.386], [-3.079, 4.354, -3.848], [-1.539, 5.442, -3.848], [-6.157, 4.354, -3.848], [-4.618, 5.442, -3.848], [0.0, 4.354, -3.848], [-1.539, 1.088, -3.848], [-1.539, 6.531, -2.309], [-3.079, 3.265, -2.309], [-4.618, 6.531, -2.309], [-3.079, 7.619, -2.309], [-1.539, 2.177, -2.309], [0.0, 3.265, -2.309], [-3.079, 4.354, -0.77], [-1.539, 5.442, -0.77], [-6.157, 4.354, -0.77], [-4.618, 5.442, -0.77], [0.0, 4.354, -0.77], [-1.539, 1.088, -0.77], [-1.539, 6.531, 0.77], [-3.079, 3.265, 0.77], [-4.618, 6.531, 0.77], [-3.079, 7.619, 0.77], [-1.539, 2.177, 0.77], [0.0, 3.265, 0.77], [-3.079, 4.354, 2.309], [-1.539, 5.442, 2.309], [-6.157, 4.354, 2.309], [-4.618, 5.442, 2.309], [0.0, 4.354, 2.309], [-1.539, 1.088, 2.309], [-1.539, 6.531, 3.848], [-3.079, 3.265, 3.848], [-4.618, 6.531, 3.848], [-3.079, 7.619, 3.848], [-1.539, 2.177, 3.848], [0.0, 3.265, 3.848], [-3.08, 4.354, 5.395], [-1.535, 5.435, 5.387], [-6.158, 4.355, 5.369], [-4.62, 5.441, 5.388], [0.003, 4.35, 5.398], [-1.541, 1.093, 5.396], [-3.076, 7.608, 6.878], [-1.539, 6.528, 6.913], [1.548, 2.172, 6.927], [-1.547, 2.179, 6.944], [-3.079, 3.265, 6.96], [-0.0, 3.253, 6.966], [-3.079, 8.686, 8.404], [1.542, 5.416, 8.447], [-4.633, 5.419, 8.454], [-1.531, 5.449, 8.461], [-0.009, 4.354, 8.506], [-3.078, 4.358, 8.513], [-3.093, 7.589, 9.843], [-1.58, 6.592, 9.962], [-4.513, 6.449, 10.032], [-1.47, 1.773, 10.185], [-2.896, 3.494, 10.773], [-0.037, 3.524, 10.802], [2.475, 4.391, 11.516], [-1.653, 5.31, 11.816], [-4.213, 5.594, 12.213], [0.537, 5.816, 12.929], [-1.879, 7.269, 13.187], [-0.064, 0.83, 13.542], [-2.087, 4.393, 13.93], [1.639, 3.41, 14.203], [-3.333, 2.66, 14.796], [-4.685, 4.844, 15.214], [-0.799, 2.195, 15.2], [-2.403, 6.471, 16.033], [-0.024, 4.976, 15.976], [1.321, 2.625, 16.345], [-2.84, 3.427, 16.928], [2.505, 4.402, 17.261], [-1.521, 5.153, 17.744], [-4.252, 5.596, 18.11], [-0.182, 3.101, 18.08], [-1.888, 7.124, 18.931], [0.549, 5.837, 19.037], [-0.236, 1.079, 19.324], [-2.129, 4.303, 19.82], [1.842, 3.467, 20.153], [-3.573, 2.745, 20.8], [-4.778, 4.827, 20.829], [-0.626, 2.4, 21.333]]}, "structure_relaxed_in_r2scan": {"lattice_angstrom": [[3.079, 4.354, 0.0], [-6.157, 4.354, 0.0], [2.401, 0.825, 35.329]], "species": ["Pd", "Pd", "P", "Pd", "Pd", "P", "Pd", "Pd", "Pd", "Si", "Si", "Si", "Si", "Si", "C", "Si", "C", "C", "C", "C", "C", "Si", "Si", "Si", "Si", "C", "Si", "C", "Si", "C", "Si", "C", "Si", "C", "Si", "C", "Si", "C", "Si", "C", "Si", "C", "Si", "C", "Si", "C", "Si", "C", "Si", "C", "Si", "C", "Si", "C", "Si", "C", "Si", "C", "Si", "C", "Si", "C", "Si", "C", "Si", "C", "Si", "C", "Si", "C", "Si", "C", "C", "Si", "Si", "Si", "C", "C", "Si", "C", "C", "C", "Si", "Si", "C", "Si", "Si", "Si", "Pd", "Pd", "Pd", "P", "Pd", "Pd", "Pd", "P", "Pd", "Pd", "P", "Pd", "Pd", "Pd", "Pd", "P", "Pd", "Pd", "P", "Pd", "Pd", "Pd", "Pd", "P", "Pd", "Pd", "P", "Pd", "Pd"], "cartesian_positions_angstrom": [[-2.082, 4.423, -13.396], [-4.685, 5.246, -13.401], [-0.756, 1.482, -13.1], [0.259, 3.391, -12.267], [-3.011, 7.482, -12.132], [-3.681, 3.244, -12.115], [-1.541, 1.336, -10.788], [-1.428, 5.66, -10.756], [-4.697, 5.786, -10.629], [0.035, 4.024, -10.073], [-3.114, 8.439, -10.049], [-3.084, 4.223, -10.092], [-1.538, 6.519, -8.501], [-1.548, 2.156, -8.507], [-3.085, 3.264, -8.476], [1.536, 2.168, -8.433], [-3.08, 7.596, -8.401], [-0.003, 3.241, -8.4], [-1.538, 5.438, -6.948], [-1.542, 1.085, -6.938], [-4.616, 5.429, -6.912], [-3.077, 4.352, -6.936], [-0.001, 4.36, -6.911], [-0.0, 0.004, -6.906], [-1.54, 6.532, -5.397], [-3.077, 3.264, -5.396], [-4.617, 6.533, -5.382], [-3.079, 7.618, -5.379], [-1.539, 2.178, -5.394], [-0.0, 3.265, -5.381], [-3.079, 4.354, -3.848], [-1.539, 5.442, -3.848], [-6.157, 4.354, -3.848], [-4.618, 5.442, -3.848], [0.0, 4.354, -3.848], [-1.539, 1.088, -3.848], [-1.539, 6.531, -2.309], [-3.079, 3.265, -2.309], [-4.618, 6.531, -2.309], [-3.079, 7.619, -2.309], [-1.539, 2.177, -2.309], [0.0, 3.265, -2.309], [-3.079, 4.354, -0.77], [-1.539, 5.442, -0.77], [-6.157, 4.354, -0.77], [-4.618, 5.442, -0.77], [0.0, 4.354, -0.77], [-1.539, 1.088, -0.77], [-1.539, 6.531, 0.77], [-3.079, 3.265, 0.77], [-4.618, 6.531, 0.77], [-3.079, 7.619, 0.77], [-1.539, 2.177, 0.77], [0.0, 3.265, 0.77], [-3.079, 4.354, 2.309], [-1.539, 5.442, 2.309], [-6.157, 4.354, 2.309], [-4.618, 5.442, 2.309], [0.0, 4.354, 2.309], [-1.539, 1.088, 2.309], [-1.539, 6.531, 3.848], [-3.079, 3.265, 3.848], [-4.618, 6.531, 3.848], [-3.079, 7.619, 3.848], [-1.539, 2.177, 3.848], [0.0, 3.265, 3.848], [-3.082, 4.357, 5.4], [-1.537, 5.437, 5.381], [-6.162, 4.357, 5.372], [-4.623, 5.441, 5.383], [-0.001, 4.353, 5.403], [-1.544, 1.093, 5.389], [-3.084, 7.61, 6.87], [-1.544, 6.532, 6.91], [1.537, 2.174, 6.929], [-1.552, 2.181, 6.94], [-3.085, 3.269, 6.953], [-0.008, 3.257, 6.959], [-3.095, 8.69, 8.401], [1.532, 5.421, 8.442], [-4.649, 5.423, 8.452], [-1.539, 5.445, 8.446], [-0.014, 4.347, 8.511], [-3.09, 4.362, 8.512], [-3.116, 7.572, 9.815], [-1.598, 6.587, 9.942], [-4.537, 6.445, 10.043], [-1.484, 1.78, 10.172], [-2.924, 3.506, 10.766], [-0.048, 3.539, 10.814], [2.516, 4.406, 11.505], [-1.667, 5.349, 11.804], [-4.207, 5.624, 12.245], [0.522, 5.791, 12.945], [-1.874, 7.252, 13.238], [-0.056, 0.835, 13.546], [-2.047, 4.418, 13.928], [1.669, 3.429, 14.227], [-3.286, 2.723, 14.811], [-4.654, 4.866, 15.224], [-0.75, 2.237, 15.203], [-2.379, 6.503, 16.096], [0.014, 5.03, 15.964], [1.379, 2.624, 16.356], [-2.843, 3.399, 16.978], [2.478, 4.421, 17.291], [-1.497, 5.109, 17.722], [-4.285, 5.539, 18.107], [-0.156, 3.107, 18.066], [-1.945, 7.046, 18.952], [0.536, 5.829, 19.071], [-0.25, 1.108, 19.346], [-2.116, 4.263, 19.82], [1.855, 3.503, 20.21], [-3.577, 2.751, 20.786], [-4.757, 4.801, 20.806], [-0.535, 2.432, 21.358]]}}, {"contact_face": "(011)", "contact_strains_percent": [2.3, -4.4], "area_angstrom2": 53.6, "formula": "C53P12Pd35Si57", "electron_barrier_eV": 0.35, "hole_barrier_eV": 1.87, "interface_energy_J_per_m2": 1.64, "rough_electron_barriers_at_the_semiconductors_upper_and_lower_faces_from_the_field_in_its_middle_eV": [0.56, 0.14], "k_mesh": [4, 4, 1], "largest_force_eV_per_angstrom": 0.063, "relaxation_settled": true, "thickest_mixed_layer_angstrom": 0.3, "contact_atoms": 47, "contact_atoms_over_3.6_angstrom_from_the_semiconductors": 27, "structure_from_the_learned_potential": {"lattice_angstrom": [[6.157, 0.0, 0.0], [0.0, 8.707, 0.0], [0.007, 2.649, 35.017]], "species": ["P", "P", "Pd", "Pd", "Pd", "Pd", "Pd", "Pd", "P", "P", "Pd", "Pd", "Pd", "Si", "Si", "Si", "Si", "C", "Si", "Si", "Si", "C", "C", "C", "Si", "C", "C", "C", "C", "Si", "Si", "C", "Si", "Si", "Si", "C", "Si", "C", "Si", "C", "Si", "C", "Si", "C", "Si", "C", "Si", "C", "Si", "C", "Si", "C", "Si", "C", "Si", "C", "Si", "C", "Si", "C", "Si", "C", "Si", "C", "Si", "C", "Si", "C", "Si", "C", "Si", "C", "Si", "C", "Si", "C", "Si", "C", "Si", "C", "Si", "C", "Si", "C", "Si", "C", "Si", "C", "Si", "C", "Si", "C", "Si", "C", "Si", "C", "Si", "C", "Si", "Si", "Si", "C", "C", "Si", "C", "C", "C", "Si", "Si", "C", "C", "Si", "Si", "C", "C", "Si", "Si", "C", "C", "Si", "C", "Si", "P", "Pd", "Si", "P", "Pd", "Pd", "Pd", "Pd", "Pd", "Pd", "Pd", "Pd", "Pd", "P", "P", "Pd", "Pd", "Pd", "Pd", "P", "P", "Pd", "Pd", "Pd", "Pd", "Pd", "Pd", "Pd", "Pd", "P", "P", "Pd", "Pd", "Pd", "Pd"], "cartesian_positions_angstrom": [[0.07, 0.054, -14.084], [4.81, 4.468, -13.986], [1.752, 1.556, -13.64], [2.933, 5.898, -13.636], [4.02, 8.61, -13.27], [3.46, 3.361, -12.325], [6.151, 3.49, -12.216], [0.204, 7.528, -12.072], [2.696, 7.407, -11.824], [1.668, 2.248, -11.372], [4.449, 5.677, -10.78], [4.679, 1.39, -10.794], [1.564, 5.649, -10.666], [3.005, 3.98, -10.106], [0.107, 8.618, -10.057], [6.076, 4.223, -10.015], [3.063, 8.688, -10.008], [1.565, 1.099, -9.952], [4.624, 6.55, -8.535], [1.546, 6.546, -8.477], [4.619, 2.147, -8.483], [0.007, 7.639, -8.46], [3.089, 7.644, -8.454], [6.148, 3.237, -8.443], [1.526, 2.15, -8.404], [3.071, 3.208, -8.43], [4.619, 5.45, -6.976], [1.544, 5.437, -6.955], [4.618, 1.075, -6.938], [3.086, 4.357, -6.937], [6.152, 4.361, -6.93], [1.533, 1.072, -6.894], [-0.002, -0.009, -6.91], [3.078, -0.003, -6.905], [4.617, 6.526, -5.395], [3.081, 3.271, -5.398], [4.619, 2.181, -5.388], [3.078, 7.611, -5.388], [1.54, 6.524, -5.388], [6.157, 3.272, -5.395], [1.539, 2.182, -5.372], [6.156, 7.608, -5.389], [0.0, 0.0, -3.848], [4.618, 5.442, -3.848], [0.0, 4.354, -3.848], [4.618, 1.088, -3.848], [3.079, 0.0, -3.848], [1.539, 5.442, -3.848], [3.079, 4.354, -3.848], [1.539, 1.088, -3.848], [1.539, 2.177, -2.309], [0.0, 7.619, -2.309], [1.539, 6.531, -2.309], [0.0, 3.265, -2.309], [4.618, 2.177, -2.309], [3.079, 7.619, -2.309], [4.618, 6.531, -2.309], [3.079, 3.265, -2.309], [3.079, 4.354, -0.77], [1.539, 1.088, -0.77], [3.079, 0.0, -0.77], [1.539, 5.442, -0.77], [6.157, 4.354, -0.77], [4.618, 1.088, -0.77], [6.157, 0.0, -0.77], [4.618, 5.442, -0.77], [4.618, 6.531, 0.77], [3.079, 3.265, 0.77], [4.618, 2.177, 0.77], [3.079, 7.619, 0.77], [1.539, 6.531, 0.77], [0.0, 3.265, 0.77], [1.539, 2.177, 0.77], [0.0, 7.619, 0.77], [0.0, 0.0, 2.309], [4.618, 5.442, 2.309], [0.0, 4.354, 2.309], [4.618, 1.088, 2.309], [3.079, 0.0, 2.309], [1.539, 5.442, 2.309], [3.079, 4.354, 2.309], [1.539, 1.088, 2.309], [1.539, 2.177, 3.848], [0.0, 7.619, 3.848], [1.539, 6.531, 3.848], [0.0, 3.265, 3.848], [4.618, 2.177, 3.848], [3.079, 7.619, 3.848], [4.618, 6.531, 3.848], [3.079, 3.265, 3.848], [3.079, 4.351, 5.383], [1.54, 1.088, 5.396], [3.075, -0.0, 5.392], [1.54, 5.441, 5.396], [0.001, 4.35, 5.388], [4.618, 1.082, 5.392], [0.003, -0.0, 5.39], [4.618, 5.443, 5.383], [4.614, 6.546, 6.907], [4.622, 2.162, 6.933], [1.538, 6.533, 6.936], [3.082, 3.252, 6.921], [0.001, 3.254, 6.924], [1.54, 2.169, 6.94], [3.071, 7.629, 6.944], [0.003, 7.625, 6.94], [4.618, 5.446, 8.413], [3.08, 4.365, 8.424], [6.146, 4.352, 8.457], [1.538, 5.427, 8.474], [4.618, 1.055, 8.492], [0.017, 0.002, 8.484], [3.073, -0.014, 8.509], [1.538, 1.095, 8.522], [3.069, 3.243, 9.937], [4.673, 6.482, 9.966], [4.635, 2.198, 9.982], [6.094, 3.324, 9.985], [0.057, 7.593, 10.01], [1.473, 2.269, 10.035], [3.112, 7.534, 10.026], [1.567, 6.437, 10.065], [3.256, 4.145, 11.482], [5.318, 4.9, 11.542], [3.158, 8.381, 11.688], [0.083, 8.377, 11.677], [4.734, 1.293, 12.156], [1.603, 1.343, 12.173], [1.588, 5.337, 12.196], [4.749, 7.286, 13.104], [0.118, 3.255, 13.414], [1.631, 7.599, 13.409], [3.366, 3.146, 13.506], [6.112, 0.779, 14.695], [4.874, 5.14, 14.75], [1.638, 2.363, 14.89], [3.195, 6.728, 14.943], [1.79, 4.863, 15.175], [3.108, 0.525, 15.087], [6.014, 3.133, 16.266], [5.003, 7.496, 16.209], [0.107, 5.559, 16.707], [4.734, 1.196, 16.67], [2.898, 2.634, 16.882], [1.977, 6.991, 16.949], [0.737, 0.734, 17.477], [4.089, 5.088, 17.494], [1.122, 4.378, 18.466], [3.796, 8.74, 18.455], [5.004, 2.547, 18.85], [5.999, 6.846, 18.837], [1.672, 8.232, 19.248], [3.218, 3.949, 19.341], [1.972, 1.96, 19.698], [2.95, 6.341, 19.765], [5.98, 0.337, 20.465], [5.116, 4.757, 20.523]]}, "structure_relaxed_in_r2scan": {"lattice_angstrom": [[6.157, 0.0, 0.0], [0.0, 8.707, 0.0], [0.118, 2.755, 35.087]], "species": ["P", "P", "Pd", "Pd", "Pd", "Pd", "Pd", "Pd", "P", "P", "Pd", "Pd", "Pd", "Si", "Si", "Si", "Si", "C", "Si", "Si", "Si", "C", "C", "C", "Si", "C", "C", "C", "C", "Si", "Si", "C", "Si", "Si", "Si", "C", "Si", "C", "Si", "C", "Si", "C", "Si", "C", "Si", "C", "Si", "C", "Si", "C", "Si", "C", "Si", "C", "Si", "C", "Si", "C", "Si", "C", "Si", "C", "Si", "C", "Si", "C", "Si", "C", "Si", "C", "Si", "C", "Si", "C", "Si", "C", "Si", "C", "Si", "C", "Si", "C", "Si", "C", "Si", "C", "Si", "C", "Si", "C", "Si", "C", "Si", "C", "Si", "C", "Si", "C", "Si", "Si", "Si", "C", "C", "Si", "C", "C", "C", "Si", "Si", "C", "C", "Si", "Si", "C", "C", "Si", "Si", "C", "C", "Si", "C", "Si", "P", "Pd", "Si", "P", "Pd", "Pd", "Pd", "Pd", "Pd", "Pd", "Pd", "Pd", "Pd", "P", "P", "Pd", "Pd", "Pd", "Pd", "P", "P", "Pd", "Pd", "Pd", "Pd", "Pd", "Pd", "Pd", "Pd", "P", "P", "Pd", "Pd", "Pd", "Pd"], "cartesian_positions_angstrom": [[-0.022, -0.033, -14.343], [4.658, 4.351, -14.021], [1.686, 1.319, -13.523], [2.824, 5.842, -13.636], [4.054, 8.47, -13.302], [3.369, 3.303, -12.271], [6.103, 3.46, -12.295], [0.403, 7.684, -12.211], [2.778, 7.395, -11.782], [1.597, 2.202, -11.356], [4.518, 5.639, -10.829], [4.69, 1.357, -10.77], [1.528, 5.703, -10.682], [2.992, 4.054, -10.084], [0.128, 8.549, -10.083], [6.143, 4.15, -10.059], [3.056, 8.675, -9.981], [1.555, 1.086, -9.912], [4.618, 6.528, -8.552], [1.542, 6.538, -8.481], [4.614, 2.15, -8.494], [0.001, 7.622, -8.455], [3.087, 7.633, -8.438], [6.151, 3.229, -8.444], [1.53, 2.15, -8.39], [3.069, 3.227, -8.43], [4.617, 5.442, -6.972], [1.541, 5.438, -6.946], [4.618, 1.078, -6.937], [3.083, 4.357, -6.932], [6.152, 4.358, -6.935], [1.535, 1.07, -6.882], [-0.005, -0.012, -6.918], [3.081, -0.005, -6.906], [4.618, 6.523, -5.404], [3.079, 3.27, -5.39], [4.619, 2.181, -5.394], [3.08, 7.611, -5.382], [1.539, 6.527, -5.392], [6.157, 3.272, -5.392], [1.538, 2.181, -5.373], [6.154, 7.61, -5.386], [0.0, 0.0, -3.848], [4.618, 5.442, -3.848], [0.0, 4.354, -3.848], [4.618, 1.088, -3.848], [3.079, 0.0, -3.848], [1.539, 5.442, -3.848], [3.079, 4.354, -3.848], [1.539, 1.088, -3.848], [1.539, 2.177, -2.309], [0.0, 7.619, -2.309], [1.539, 6.531, -2.309], [0.0, 3.265, -2.309], [4.618, 2.177, -2.309], [3.079, 7.619, -2.309], [4.618, 6.531, -2.309], [3.079, 3.265, -2.309], [3.079, 4.354, -0.77], [1.539, 1.088, -0.77], [3.079, 0.0, -0.77], [1.539, 5.442, -0.77], [6.157, 4.354, -0.77], [4.618, 1.088, -0.77], [6.157, 0.0, -0.77], [4.618, 5.442, -0.77], [4.618, 6.531, 0.77], [3.079, 3.265, 0.77], [4.618, 2.177, 0.77], [3.079, 7.619, 0.77], [1.539, 6.531, 0.77], [0.0, 3.265, 0.77], [1.539, 2.177, 0.77], [0.0, 7.619, 0.77], [0.0, 0.0, 2.309], [4.618, 5.442, 2.309], [0.0, 4.354, 2.309], [4.618, 1.088, 2.309], [3.079, 0.0, 2.309], [1.539, 5.442, 2.309], [3.079, 4.354, 2.309], [1.539, 1.088, 2.309], [1.539, 2.177, 3.848], [0.0, 7.619, 3.848], [1.539, 6.531, 3.848], [0.0, 3.265, 3.848], [4.618, 2.177, 3.848], [3.079, 7.619, 3.848], [4.618, 6.531, 3.848], [3.079, 3.265, 3.848], [3.08, 4.353, 5.386], [1.539, 1.091, 5.395], [3.075, 0.001, 5.395], [1.54, 5.444, 5.394], [0.0, 4.351, 5.388], [4.619, 1.085, 5.39], [0.004, -0.001, 5.394], [4.618, 5.446, 5.379], [4.614, 6.548, 6.911], [4.62, 2.166, 6.937], [1.539, 6.531, 6.945], [3.082, 3.259, 6.921], [0.0, 3.256, 6.918], [1.541, 2.175, 6.947], [3.07, 7.628, 6.939], [0.006, 7.625, 6.94], [4.617, 5.452, 8.41], [3.083, 4.371, 8.429], [6.144, 4.356, 8.455], [1.533, 5.43, 8.479], [4.617, 1.054, 8.484], [0.02, 0.008, 8.484], [3.071, -0.016, 8.508], [1.544, 1.105, 8.522], [3.095, 3.25, 9.938], [4.654, 6.489, 9.976], [4.642, 2.169, 9.992], [6.102, 3.296, 9.961], [0.038, 7.606, 10.01], [1.495, 2.253, 10.068], [3.089, 7.543, 10.024], [1.549, 6.43, 10.094], [3.387, 4.119, 11.471], [5.466, 4.864, 11.451], [3.088, 8.351, 11.707], [-0.008, 8.376, 11.669], [4.645, 1.291, 12.186], [1.542, 1.329, 12.222], [1.735, 5.318, 12.24], [4.686, 7.17, 13.08], [0.004, 3.297, 13.461], [1.497, 7.6, 13.441], [3.294, 3.183, 13.541], [6.059, 0.798, 14.755], [4.742, 5.145, 14.903], [1.556, 2.403, 14.865], [3.131, 6.808, 14.912], [1.696, 4.948, 15.173], [3.079, 0.566, 15.053], [6.002, 3.13, 16.326], [4.926, 7.513, 16.284], [0.088, 5.566, 16.771], [4.638, 1.181, 16.728], [2.853, 2.698, 16.81], [1.932, 7.056, 16.961], [0.631, 0.747, 17.592], [4.075, 5.144, 17.612], [1.068, 4.327, 18.539], [3.826, 8.668, 18.575], [4.876, 2.542, 18.843], [6.06, 6.839, 18.929], [1.688, 8.269, 19.31], [3.176, 4.01, 19.398], [2.037, 1.964, 19.718], [2.82, 6.311, 19.913], [6.027, 0.329, 20.574], [5.086, 4.78, 20.561]]}}], "notes_on_the_results": {"notes": ["the search could add or remove atoms at the chemical potentials given, as if from a reservoir, and the interface energy includes what that gained; had the two crystals been their only source, with pure elements left over, the same cells would give 1.85 J/m², or less if those elements reacted in turn"]}, "run_times": ["structure search with the learned potential PET-MAD, 2 runs (117 to 157 atoms): 697 to 925 s each on 16 vCPUs (AMD EPYC).", "r²SCAN relaxation in our DFT code, 2 runs (117 to 157 atoms): 171 to 242 s each on 16 vCPUs (Intel Xeon).", "r²SCAN single point in our DFT code (117 atoms): 377 s on 16 vCPUs (Intel Xeon).", "r²SCAN single point in our DFT code (157 atoms): 238 s on 16 vCPUs (Intel Xeon)."]}